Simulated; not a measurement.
{"formula": "BaAsSe2", "space_group": "C2", "property": "orbital make-up of the electronic states", "method": {"name": "r²SCAN+rVV10, with Löwdin's projections of the states", "program": "our DFT code", "known_error": "In our tests on 61 crystals, our DFT code and VASP agreed within 0.05 eV on a centre and 1 point on a share nine times in ten, but another choice of orbitals often changes a share by 10 to 60% of itself, and typically moves a centre by 0.1 eV, or by 0.3 for an early metal's d and 0.7 for a metal's p."}, "notes": ["Our DFT code projects the states on free atoms' orbitals, made orthogonal by Löwdin's method, and our own script averages over energy, so counts and shares are approximate.", "A shell's centre is the mean energy of the middle 80% of its filled states, over all its element's atoms, and its marks are the means around their 10% and 90% points. Its count includes its share of the bonds, so a formally empty shell has one too.", "Energies are from the valence-band top, and states are counted down to −17 eV. A shell may have gaps between its marks, so its centre is a mean and needn't be a level. Weight in a distant band can pull a mark far out, and the centre too.", "The shares of the highest filled and the lowest empty state are means over any states that are degenerate with them. Those within 0.3 eV can differ, since a flatter band nearby can outweigh that state.", "The rest of the states lies in shells that aren't named, such as most elements' outer s, or in no orbital, as between the atoms. Most metals' empty p shells aren't projected on, so their neighbours' counts and shares take in part of that weight.", "The empty d shell of Ba is projected on for the shares, and not for the counts.", "The d shell of Ba is wide enough to take in part of the neighbours' states, so its weight in the filled states can be too high.", "These states are calculated without spin–orbit coupling, which would split Ba 5p and Se 4p.", "The remaining notes are on the crystal's structure and ground state.", "The gap in r²SCAN+rVV10 is typically 20 to 30% too narrow, by our tests."], "structure": {"cell": {"a": 12.463, "b": 6.481, "c": 6.125, "beta": 91.24}, "sites": [["Ba", "4c", 0.1818, 0, 0.2499], ["As", "4c", 0.0172, 0.5357, 0.6987], ["Se", "4c", 0.0799, 0.879, 0.7483], ["Se", "4c", 0.1743, 0.5029, 0.2437]], "relaxed_in": "r²SCAN+rVV10", "starting_structure": "a calculated one from the Alexandria database"}, "values": {"filled_shells": {"Ba 5p": {"electrons_per_atom": 6.0, "centre_eV": -12.69, "lower_mark_eV": -13.3, "upper_mark_eV": -12.0}, "As 4s": {"electrons_per_atom": 1.8, "centre_eV": -10.32, "lower_mark_eV": -14.3, "upper_mark_eV": -4.1}, "As 4p": {"electrons_per_atom": 3.1, "centre_eV": null, "lower_mark_eV": null, "upper_mark_eV": -0.6}, "Se 4p": {"electrons_per_atom": 4.8, "centre_eV": -1.93, "lower_mark_eV": -4.8, "upper_mark_eV": -0.4}}, "shares_within_0.3_eV_of_the_valence_band_top_percent": {"Se 4p": 70, "As 4p": 19, "Ba 5d": 6, "As 4s": 1, "the rest": 3}, "shares_within_0.3_eV_of_the_conduction_band_bottom_percent": {"As 4p": 34, "Se 4p": 28, "Ba 5d": 17, "As 4s": 8, "the rest": 12}, "shares_of_the_highest_filled_state_percent": {"Se 4p": 87, "As 4p": 5, "Ba 5d": 2, "the rest": 6}, "shares_of_the_lowest_empty_state_percent": {"As 4p": 35, "Se 4p": 24, "Ba 5d": 20, "As 4s": 8, "the rest": 13}}, "ground_state": {"method": "r²SCAN+rVV10", "program": "our DFT code", "energy_above_hull_meV_per_atom": 77, "magnetic_order": "none"}, "notes_on_the_results": {"notes": ["Part of As 4p lies far down, among the s bands, which pull its lower mark down to −9.7 eV, and can pull its centre too, which comes out at −3.32 eV, so neither is given as a value.", "The highest energy at which Ba 5p holds most of the states is −12.21 eV, with no empty range between that and the next filled states."]}, "run_times": {"this_property": ["Our DFT code, r²SCAN+rVV10 single point with density of states, 2 runs (8 atoms, 100 k-points, 900-point k-mesh for the density of states): 52 to 53 s each on 16 vCPUs (AMD EPYC).", "Of these, the runs added for the analysis of the shells (methods run: r²SCAN+rVV10) used 14 vCPU-minutes.", "Of these, the runs added for the analysis of the band edges (methods run: r²SCAN+rVV10) used 14 vCPU-minutes.", "A calculation may also rest on runs that weren't added for it."]}}